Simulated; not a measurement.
{"property": "core-level binding energies and their shifts (XPS)", "surface": "hydroxylated α-Al₂O₃(0001), with 15.3 bridging OH per nm²", "species": "What this step leaves on the surface.", "step": "First ligand exchange, on hydroxylated α-Al₂O₃(0001), with 15.3 bridging OH per nm²: Hf(MeCp)₂Me(OMe) binds at O–H and loses Me as CH₄", "equation": "O–H* + Hf(MeCp)₂Me(OMe) → O–Hf(MeCp)₂(OMe)* + CH₄", "notation": "A star marks what is bound to the surface. MeCp is methylcyclopentadienyl, Me is methyl and OMe is methoxo.", "molecules": ["Hf(MeCp)₂Me(OMe), methoxo(methyl)bis(methylcyclopentadienyl)hafnium", "CH₄, methane"], "structure_from": "r²SCAN+rVV10 in our DFT code relaxed it, after a search with a learned potential. In that functional the step's energy is -1.95 eV, where a negative one is downhill. That doesn't show that the step occurs, and the product may have lower forms.", "series": ["Core levels after a step on several surfaces: Hf(MeCp)₂Me(OMe) binds at X–H and loses Me as CH₄, changing the surface", "Core levels after a step on hydroxylated α-Al₂O₃(0001), with 15.3 bridging OH per nm²: M(MeCp)₂Me(OMe) binds at O–H and loses Me as CH₄, changing the central atom M"], "slab": "The slab was cut from the bulk crystal, with 4 Al–O₃–Al layers, of which the lowest is held. Each outer Al was replaced by three H. Its back is bare and relaxed. Here its cell has 49 Al, 85 O, 37 H, Hf and 13 C in all, on 1.37 nm², which makes 0.73 of the added species per nm².", "definition": "A binding energy is the energy that takes one electron out of that atom's core shell, with the other electrons relaxed and the nuclei held, as in the main line of an X-ray photoelectron spectrum (XPS). It counts from the clean face's vacuum level, with the substrate's own lines held where they are on the clean face, as spectra are aligned in practice. A measured spectrum counts from the sample's Fermi level, and so lies several eV lower, so it's the distances between the lines here, the substrate's included, that compare with one. A shift is this line less the other, so that a positive one is a higher binding energy. Its initial-state part is the change in the depth of the shell's Kohn–Sham level without a hole, and its final-state part is the rest, which is negative where the hole is better screened. Satellites, multiplets and vibrations are left out.", "method": "Plane-wave PAW DFT in VASP 6.6.1, in r²SCAN, HSE06 and PBEsol, all on that one structure, with a cutoff of 450 eV, real-space projectors, Gaussian smearing of 0.05 eV, the Γ point, and the Coulomb kernel cut off across the vacuum. The PAW files are Al_GW, O, H, Hf_sv_GW and C. Each energy is the difference of two self-consistent total energies, with and without the hole (ΔSCF). The hole is spherical and has no spin, and the rest of the core is frozen. The runs have no spin. The electron leaves the slab. Our own classical correction turns the thin slab, with a hole in every cell, into a thick solid with one hole. It treats the hole as a charge in a layered dielectric (after Komsa and Pasquarello, Phys. Rev. Lett. 110, 095505, 2013), whose permittivity is the slab's own answer to a field in r²SCAN. With a hole the bands' fillings are held, with few or no empty bands, so VASP's warnings of too few bands and of their order are expected. The energy is minimised until a step gains under 3 meV, or for at most 16 steps (twice, if those still gain over 30), in PBEsol from the ground state's orbitals, and then in each other functional from the last one's. That aims at the state which grows out of the ground state, though where the hole pulls an empty level down, electrons can drift into it. Charges are Bader's, from critic2, and count the hole's own. They're only a rough guide to a shift, since a hole makes its atom's basin swell, and the border between two atoms of one element moves easily. So a species' gain of Bader electrons overstates what the hole draws from the slab, most of all where its atom is bonded to the surface. A bond here is a distance within about 0.4 Å of the sum of two covalent radii.", "scale": "The calculation gives only differences, so each functional is made to match one measured line of each element, which no shift depends on: Hf 4f7/2 at 14.2 eV from the Fermi level in hafnium (as given by the X-Ray Data Booklet), with HSE06 made to match r²SCAN on HfCl4 gas instead; O 1s at 539.9 eV in H2O gas (as given by Ozaki et al., 2016); C 1s at 290.84 eV in CH4 gas (as given by Wang and Chong, 2025); Al 2p3/2 at 72.7 eV from the Fermi level in aluminium (as given by Preobrajenski et al., 2021), with HSE06 made to match r²SCAN on AlCl3 gas instead. ", "known_errors": "Our lab check was on OH, water and small molecules on oxides, half of them on TiO₂. r²SCAN missed 14 measured shifts between two lines of one element in one sample by 0.30 eV on average, or 11% of their mean size (HSE06 by 0.31 eV and PBEsol by 0.29 eV), and by 1.1 at most, and had the right sign in 14 of the 14 of 0.2 eV or more. It missed 4 distances between lines of unlike elements by 0.34 eV on average, or 0.16% (HSE06 by 0.26 eV and PBEsol by 0.53 eV), and by 0.5 at most. That met our own marks. It had no case like this one, with such a species on this sort of substrate, so these values' errors may be larger. A transition metal's own line in a compound is less sure: r²SCAN missed 6 measured shifts of Ti, Cr, Fe and Co between gases by 0.45 eV on average, or 18% (HSE06 by 0.30 eV). The scale of Hf and Al is set in a metallic crystal, and carries over to other materials less well. On such scales r²SCAN's binding energies of gases were off from measurements by -0.1 to +0.1 eV for Sn, -1.2 to -0.3 eV for Ti, -1.1 to -0.3 eV for Cr, +0.3 to +0.4 eV for Fe and +0.2 to +0.9 eV for Co (at most 0.3%), and no other element was tested. A distance between such a line and another element's has that error too, and shifts between like compounds should be surer. On the molecules by which we chose the PAW files, r²SCAN's shifts differed on average from those of all-electron PySCF, whose whole core relaxes, by 0.04 eV for Hf (2%; 3 molecules; 0.25 eV in the final-state part alone), 0.03 eV for O (2%; 8 molecules; 0.05 eV in the final-state part alone), 0.05 eV for C (1%; 10 molecules; 0.03 eV in the final-state part alone) and 0.15 eV for Al (6%; 6 molecules; 0.09 eV in the final-state part alone). In tests on a few insulators and semiconductors, a line moved by 0.03 eV on average and 0.16 at most with the holes twice as far apart, at the same coverage (21 holes, in PBEsol); by 0.03 eV on average and 0.10 at most with a thicker slab (9 holes, in PBEsol); by 0.01 eV on average and 0.08 at most with a finer k-mesh (15 holes, in PBEsol); by 0.03 eV on average and 0.13 at most with a cutoff of 600 eV and exact projectors (9 holes, in r²SCAN). Between our thin slabs of one compound, the distance of the substrate's own lines from each other varies by up to about 0.4 eV (0.7 in SrTiO₃). No shift of a surface species from a free molecule was checked against measurements, and such a one also has the error of the face's vacuum level. The lines are for this coverage, and include the field of the species in the other cells. In three PBEsol tests outside metals, a quarter of the coverage moved a line by 0.14 to 0.37 eV, or 14 to 27% of the species' change to the vacuum level. A line also depends on its structure: bonds 0.02 Å shorter moved one molecule's Hf 4f by 0.22 eV.", "substrate": {"about": "Its own lines are of a hole on one atom near the clean slab's middle, which is only 4 Å under its outermost atoms, moved by their initial-state shifts to the mean of that element's atoms there.", "binding_energy_eV": {"Al 2p3/2": {"r²SCAN": 77.52, "HSE06": 77.42, "PBEsol": 77.28}, "O 1s": {"r²SCAN": 534.24, "HSE06": 534.16, "PBEsol": 534.34}}, "standard_deviation_of_those_atoms'_levels_in_r²SCAN_eV": {"Al": 0.13, "O": 0.04}, "electronic_permittivity_in_the_slab's_middle_in_r²SCAN": 3.2, "change_of_the_vacuum_level_from_the_clean_face's_in_r²SCAN_eV": 0.97}, "lines": [{"line": "Hf 4f7/2", "atom": "Hf1", "which_is": "Hf in C13H17HfO, bonded to O and 6 C, and to 3 O of the surface", "atoms_like_it_with_itself": 1, "bond_lengths_ang": {"O": [2.0], "C": [2.49, 2.49, 2.52, 2.53, 2.55, 2.57], "surface O": [2.06, 2.32, 2.38]}, "height_over_the_clean_face's_outermost_heavy_atom_ang": 1.8, "binding_energy_eV": {"r²SCAN": 20.06, "HSE06": 19.99, "PBEsol": 19.75}, "shifts": [{"from": "free Hf(MeCp)2Me(OMe)'s Hf bonded to O and 11 C", "eV": {"r²SCAN": -0.77, "HSE06": -0.7, "PBEsol": -0.86}, "initial-state_part_in_r²SCAN_eV": 0.01, "final-state_part_in_r²SCAN_eV": -0.78}], "in_r²SCAN": {"bader_charge_without_and_with_the_hole_e": [2.44, 2.4], "species'_gain_of_bader_electrons_with_the_hole": 0.29, "correction_for_the_hole's_images_already_included_eV": 2.56}}, {"line": "O 1s", "atom": "O2", "which_is": "O in C13H17HfO, bonded to C and Hf", "atoms_like_it_with_itself": 1, "bond_lengths_ang": {"C": [1.39], "Hf": [2.0]}, "hydrogen_bonds": ["accepted from O, 1.71 Å from the H"], "height_over_the_clean_face's_outermost_heavy_atom_ang": 2.2, "binding_energy_eV": {"r²SCAN": 535.32, "HSE06": 535.23, "PBEsol": 535.46}, "shifts": [{"from": "the substrate's own line", "eV": {"r²SCAN": 1.08, "HSE06": 1.08, "PBEsol": 1.12}, "initial-state_part_in_r²SCAN_eV": 1.11, "final-state_part_in_r²SCAN_eV": -0.03}, {"from": "free Hf(MeCp)2Me(OMe)'s O bonded to C and Hf", "eV": {"r²SCAN": -1.13, "HSE06": -1.11, "PBEsol": -1.16}, "initial-state_part_in_r²SCAN_eV": -0.37, "final-state_part_in_r²SCAN_eV": -0.76}], "in_r²SCAN": {"bader_charge_without_and_with_the_hole_e": [-1.24, -0.72], "species'_gain_of_bader_electrons_with_the_hole": 0.15, "correction_for_the_hole's_images_already_included_eV": 2.54}}, {"line": "C 1s", "atom": "C3", "which_is": "C in C13H17HfO, bonded to H, 2 C and Hf", "atoms_like_it_with_itself": 1, "bond_lengths_ang": {"H": [1.09], "C": [1.45, 1.46], "Hf": [2.49]}, "height_over_the_clean_face's_outermost_heavy_atom_ang": 2.7, "binding_energy_eV": {"r²SCAN": 286.95, "HSE06": 286.99, "PBEsol": 287.1}, "shifts": [{"from": "free Hf(MeCp)2Me(OMe)'s C bonded to H, 2 C and Hf (the mean of 4 such atoms, at 289.76 eV in r²SCAN, which lie from 289.61 to 289.86)", "eV": {"r²SCAN": -2.81, "HSE06": -2.85, "PBEsol": -2.76}, "initial-state_part_in_r²SCAN_eV": -1.97, "final-state_part_in_r²SCAN_eV": -0.84}], "in_r²SCAN": {"bader_charge_without_and_with_the_hole_e": [-0.34, -1.28], "species'_gain_of_bader_electrons_with_the_hole": 0.13, "correction_for_the_hole's_images_already_included_eV": 2.6}}, {"line": "C 1s", "atom": "C4", "which_is": "C in C13H17HfO, bonded to H, 2 C and Hf", "atoms_like_it_with_itself": 4, "bond_lengths_ang": {"H": [1.08], "C": [1.41, 1.42], "Hf": [2.55]}, "height_over_the_clean_face's_outermost_heavy_atom_ang": 4.2, "binding_energy_eV": {"r²SCAN": 288.14, "HSE06": 288.2, "PBEsol": 288.22}, "shifts": [{"from": "free Hf(MeCp)2Me(OMe)'s C bonded to H, 2 C and Hf (the mean of 8 such atoms, at 289.80 eV in r²SCAN, which lie from 289.61 to 289.94)", "eV": {"r²SCAN": -1.66, "HSE06": -1.68, "PBEsol": -1.68}, "initial-state_part_in_r²SCAN_eV": -0.9, "final-state_part_in_r²SCAN_eV": -0.76}], "in_r²SCAN": {"bader_charge_without_and_with_the_hole_e": [-0.17, -1.29], "species'_gain_of_bader_electrons_with_the_hole": 0.15, "range_of_the_like_atoms'_initial-state_shifts_from_this_one_eV": [-0.11, 0.14], "correction_for_the_hole's_images_already_included_eV": 2.62}}, {"line": "C 1s", "atom": "C5", "which_is": "C in C13H17HfO, bonded to 3 H and O", "atoms_like_it_with_itself": 1, "bond_lengths_ang": {"H": [1.09, 1.1, 1.1], "O": [1.39]}, "height_over_the_clean_face's_outermost_heavy_atom_ang": 3.0, "binding_energy_eV": {"r²SCAN": 290.52, "HSE06": 290.52, "PBEsol": 290.46}, "shifts": [{"from": "free Hf(MeCp)2Me(OMe)'s C bonded to 3 H and O", "eV": {"r²SCAN": -1.21, "HSE06": -1.19, "PBEsol": -1.25}, "initial-state_part_in_r²SCAN_eV": -0.35, "final-state_part_in_r²SCAN_eV": -0.86}], "in_r²SCAN": {"bader_charge_without_and_with_the_hole_e": [0.56, -0.53], "species'_gain_of_bader_electrons_with_the_hole": 0.11, "correction_for_the_hole's_images_already_included_eV": 2.58}}, {"line": "C 1s", "atom": "C6", "which_is": "C in C13H17HfO, bonded to 3 C and Hf", "atoms_like_it_with_itself": 1, "bond_lengths_ang": {"C": [1.41, 1.42, 1.5], "Hf": [2.57]}, "height_over_the_clean_face's_outermost_heavy_atom_ang": 3.3, "binding_energy_eV": {"r²SCAN": 288.56, "HSE06": 288.63, "PBEsol": 288.66}, "shifts": [{"from": "free Hf(MeCp)2Me(OMe)'s C bonded to 3 C and Hf", "eV": {"r²SCAN": -1.44, "HSE06": -1.46, "PBEsol": -1.46}, "initial-state_part_in_r²SCAN_eV": -0.69, "final-state_part_in_r²SCAN_eV": -0.75}], "in_r²SCAN": {"bader_charge_without_and_with_the_hole_e": [-0.2, -1.27], "species'_gain_of_bader_electrons_with_the_hole": 0.14, "correction_for_the_hole's_images_already_included_eV": 2.6}}, {"line": "C 1s", "atom": "C7", "which_is": "C in C13H17HfO, bonded to H and 2 C", "atoms_like_it_with_itself": 3, "bond_lengths_ang": {"H": [1.08], "C": [1.38, 1.42]}, "height_over_the_clean_face's_outermost_heavy_atom_ang": 4.0, "binding_energy_eV": {"r²SCAN": 287.12, "HSE06": 287.16, "PBEsol": 287.21}, "shifts": [{"from": "free Hf(MeCp)2Me(OMe)'s C bonded to H, 2 C and Hf (the weighted mean of 8 such atoms, at 289.82 eV in r²SCAN, which lie from 289.61 to 289.94)", "eV": {"r²SCAN": -2.7, "HSE06": -2.73, "PBEsol": -2.7}, "initial-state_part_in_r²SCAN_eV": -1.97, "final-state_part_in_r²SCAN_eV": -0.73}], "in_r²SCAN": {"bader_charge_without_and_with_the_hole_e": [-0.09, -1.25], "species'_gain_of_bader_electrons_with_the_hole": 0.12, "range_of_the_like_atoms'_initial-state_shifts_from_this_one_eV": [-0.15, 0.07], "correction_for_the_hole's_images_already_included_eV": 2.66}}, {"line": "C 1s", "atom": "C8", "which_is": "C in C13H17HfO, bonded to 3 H and C", "atoms_like_it_with_itself": 1, "bond_lengths_ang": {"H": [1.09, 1.09, 1.09], "C": [1.49]}, "height_over_the_clean_face's_outermost_heavy_atom_ang": 4.4, "binding_energy_eV": {"r²SCAN": 288.52, "HSE06": 288.53, "PBEsol": 288.51}, "shifts": [{"from": "free Hf(MeCp)2Me(OMe)'s C bonded to 3 H and C", "eV": {"r²SCAN": -1.98, "HSE06": -1.98, "PBEsol": -1.98}, "initial-state_part_in_r²SCAN_eV": -1.24, "final-state_part_in_r²SCAN_eV": -0.74}], "in_r²SCAN": {"bader_charge_without_and_with_the_hole_e": [0.04, -1.11], "species'_gain_of_bader_electrons_with_the_hole": 0.11, "correction_for_the_hole's_images_already_included_eV": 2.74}}, {"line": "C 1s", "atom": "C9", "which_is": "C in C13H17HfO, bonded to 3 H and C", "atoms_like_it_with_itself": 1, "bond_lengths_ang": {"H": [1.09, 1.09, 1.09], "C": [1.5]}, "height_over_the_clean_face's_outermost_heavy_atom_ang": 3.3, "binding_energy_eV": {"r²SCAN": 289.26, "HSE06": 289.27, "PBEsol": 289.23}, "shifts": [{"from": "free Hf(MeCp)2Me(OMe)'s C bonded to 3 H and C", "eV": {"r²SCAN": -1.24, "HSE06": -1.24, "PBEsol": -1.27}, "initial-state_part_in_r²SCAN_eV": -0.45, "final-state_part_in_r²SCAN_eV": -0.79}], "in_r²SCAN": {"bader_charge_without_and_with_the_hole_e": [0.02, -1.13], "species'_gain_of_bader_electrons_with_the_hole": 0.1, "correction_for_the_hole's_images_already_included_eV": 2.61}}, {"line": "C 1s", "atom": "C10", "which_is": "C in C13H17HfO, bonded to 3 C", "atoms_like_it_with_itself": 1, "bond_lengths_ang": {"C": [1.38, 1.45, 1.49]}, "height_over_the_clean_face's_outermost_heavy_atom_ang": 4.0, "binding_energy_eV": {"r²SCAN": 287.28, "HSE06": 287.33, "PBEsol": 287.41}, "shifts": [{"from": "free Hf(MeCp)2Me(OMe)'s C bonded to 3 C and Hf", "eV": {"r²SCAN": -2.72, "HSE06": -2.76, "PBEsol": -2.71}, "initial-state_part_in_r²SCAN_eV": -1.89, "final-state_part_in_r²SCAN_eV": -0.83}], "in_r²SCAN": {"bader_charge_without_and_with_the_hole_e": [-0.12, -1.21], "species'_gain_of_bader_electrons_with_the_hole": 0.13, "correction_for_the_hole's_images_already_included_eV": 2.67}}, {"line": "O 1s", "atom": "O11", "which_is": "surface O bonded to H and 2 Al, and to Hf of the species", "atoms_like_it_with_itself": 2, "bond_lengths_ang": {"H": [0.98], "Al": [1.85, 2.0], "species Hf": [2.32]}, "hydrogen_bonds": ["donated to O, 1.92 Å from the H"], "height_over_the_clean_face's_outermost_heavy_atom_ang": 0.0, "binding_energy_eV": {"r²SCAN": 535.78, "HSE06": 535.71, "PBEsol": 535.77}, "shifts": [{"from": "the substrate's own line", "eV": {"r²SCAN": 1.54, "HSE06": 1.56, "PBEsol": 1.43}, "initial-state_part_in_r²SCAN_eV": 1.15, "final-state_part_in_r²SCAN_eV": 0.39}], "in_r²SCAN": {"bader_charge_without_and_with_the_hole_e": [-1.48, -0.92], "range_of_the_like_atoms'_initial-state_shifts_from_this_one_eV": [0.0, 0.18], "correction_for_the_hole's_images_already_included_eV": 2.37}}, {"line": "O 1s", "atom": "O12", "which_is": "surface O bonded to 2 Al, and to Hf of the species", "atoms_like_it_with_itself": 1, "bond_lengths_ang": {"Al": [1.81, 1.91], "species Hf": [2.06]}, "hydrogen_bonds": ["accepted from O, 2.23 Å from the H"], "height_over_the_clean_face's_outermost_heavy_atom_ang": 0.1, "binding_energy_eV": {"r²SCAN": 533.5, "HSE06": 533.43, "PBEsol": 533.65}, "shifts": [{"from": "the substrate's own line", "eV": {"r²SCAN": -0.74, "HSE06": -0.72, "PBEsol": -0.69}, "initial-state_part_in_r²SCAN_eV": -0.46, "final-state_part_in_r²SCAN_eV": -0.28}], "in_r²SCAN": {"bader_charge_without_and_with_the_hole_e": [-1.5, -0.88], "correction_for_the_hole's_images_already_included_eV": 2.39}}], "agreement_of_the_functionals": {"shifts_whose_sign_they_agree_on": 13, "shifts_whose_sign_they_disagree_on": 0, "their_mean_span": "0.06 eV, or 3% of the shifts' mean size"}, "clean_face's_top_atoms'_binding_energies_in_r²SCAN_eV": ["O bonded to H and 2 Al, 0.0 Å deep: 535.89", "O bonded to 4 Al, 2.2 Å deep: 534.48"], "structure": {"about": "In Å, with z along the outward normal. The atoms with lines are numbered, and the rest of the species and the slab's nearest atoms follow.", "cell_ang": [[12.576, 0.0, 0.0], [-6.288, 10.891, 0.0], [0.0, 0.0, 23.0]], "atoms": ["Hf1 0.00 0.00 0.00", "O2 -1.53 1.21 0.43", "C3 1.57 1.70 0.89", "C4 -0.47 -0.75 2.39", "C5 -2.57 1.57 1.29", "C6 -1.25 -1.61 1.58", "C7 3.38 1.18 2.22", "C8 0.14 2.99 2.66", "C9 -2.74 -1.74 1.56", "C10 1.32 2.18 2.24", "O11 0.07 1.52 -1.74", "O12 -0.85 -0.80 -1.70", "C 2.40 1.84 3.03", "C 2.91 1.13 0.93", "H 2.50 2.05 4.09", "H -0.28 3.55 1.81", "H 0.41 3.71 3.43", "H -0.67 2.38 3.06", "H 1.22 2.33 0.08", "H 3.44 0.68 0.10", "H 4.31 0.77 2.58", "C -0.35 -2.37 0.81", "C 0.97 -1.98 1.14", "C 0.89 -0.99 2.14", "H -0.85 -0.02 3.10", "H -3.16 -1.62 2.56", "H -3.02 -2.74 1.20", "H -3.23 -1.00 0.92", "H -0.65 -3.12 0.09", "H 1.89 -2.38 0.73", "H 1.72 -0.47 2.59", "H -3.54 1.30 0.84", "H -2.56 2.65 1.47", "H -2.51 1.06 2.26", "H -0.78 2.01 -1.75", "H -2.41 1.29 -1.02", "Al -2.38 -0.52 -2.63", "Al 1.23 2.63 -2.68", "Al 0.25 0.01 -3.04", "H -1.16 -3.01 -1.79", "H 2.93 2.27 -0.93", "H -3.13 -1.94 -0.94", "H 1.33 -3.48 -0.96", "H 4.95 -0.35 -0.96", "H 2.39 0.14 -1.67", "O -1.90 -3.63 -1.77", "O 4.54 -0.07 -1.78", "O 1.63 -0.48 -1.66", "H -4.15 2.83 -0.90", "O 0.96 -3.18 -1.79", "O 2.75 2.14 -1.87", "H -5.26 0.85 -0.91", "H 3.80 -2.25 -0.89", "O 1.47 1.15 -3.91", "O -1.29 0.46 -3.94", "O 0.79 4.14 -1.78", "O -2.87 0.99 -1.82", "O -0.19 3.07 -3.92"]}, "run_times": ["the ground state of a slab in VASP, in PBEsol and then r²SCAN and then HSE06, with its answer to a field (185 atoms): 2,908 s on 16 vCPUs (AMD EPYC).", "a core hole of a slab in VASP, in PBEsol and then r²SCAN and then HSE06, 12 runs (185 atoms): 1,015 to 2,210 s each on 16 vCPUs (AMD EPYC, Intel Xeon)."]}